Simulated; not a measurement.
{"material": "amorphous Ca₀.₇Ti₀.₃O₀.₇₉N₀.₃₄ on GaN", "family": "amorphous insulators on GaN and silicon carbide", "design": {"channel": "GaN", "host": "Ca", "guest": "Ti", "share": 0.3, "nitrogen": 0.3}, "what": "one periodic stack of amorphous Ca₀.₇Ti₀.₃O₀.₇₉N₀.₃₄ and GaN(0001), with two interfaces", "formula": "Ca40Ga120Ti17H18N142O50", "method": "Quenched from the melt with the learned potential PET-MAD, and partly relaxed in r²SCAN with the channel's inner planes held. The barriers use this stack's line-up, HSE06 edges for the channel, and dielectric-dependent PBE0 edges for the vibrating glass. The channel is two mirrored halves, whose backs are capped with hydrogen and face each other across a gap.", "check_against_measurements": {"summary": "Barriers for holes were compared with 18 photoemission values from three groups, mostly of simple oxides on GaN. A change of insulator within one group's values was 0.63 eV off, against 1.03 eV for predicting no change, but among the metal oxides alone it was hardly better than predicting no change. Barriers for electrons failed the same check (1.6 eV off, no better than no change), and oxynitrides, the interface's own dipole and the other properties are unchecked.", "properties": {"barrier for holes": {"bar": "missed, with an error in a change of 0.63 eV, where 0.5 was allowed and predicting no change gives 1.03", "least_change_taken_as_resolved": "0.65 eV"}}, "failed": {"barrier for electrons": "an error in a change of 1.63 eV, against a bar of 0.50 and 1.60 for predicting no change"}}, "known_limit": "Against 12 measured cases on GaN and SiC, ten of this method's conduction edges were within about 0.8 eV, as often high as low. MgO's was about 3 eV too low, and that of an oxide of Al and Ti 1.5 eV too high. So a change in the barrier for electrons between insulators was no better than predicting none.", "caveats": ["By our own rule, a cell is partly crystallised if its cations' strongest Bragg peak is over half a perfect crystal's. Glassy ones have 0.15 to 0.4 of it, and some lie between.", "The hybrid's gaps of these glasses can miss those of real films by about 2 eV either way. Silica's is 9.9 eV against a measured 8.9 (Afanas'ev and Stesmans, 2000), and MgO's barriers on GaN are 2.3 eV for holes and 0.1 for electrons, against a measured 1.2 and 2.8 (Supardan and colleagues, 2019)."], "quench_ps": 13.8, "partly_crystallised": false, "strongest_bragg_peak_of_the_cations": 0.186, "barriers_ev": {"electrons": 1.895, "holes": -0.881}, "r2scan_gap_at_one_k_point_ev": 0.797, "largest_force_left_ev_angstrom": 0.086, "structure_from_learned_potential": {"lattice_angstrom": [[9.567, 5.524, 0.0], [-9.567, 5.524, 0.0], [0.0, 0.0, 51.655]], "sites_fractional": [["Ga", 0.9996, 0.4993, 0.5431], ["Ga", 0.1672, 0.8341, 0.5432], ["Ga", 0.9991, 0.0008, 0.543], ["Ga", 0.1701, 0.3357, 0.5452], ["Ga", 0.3332, 0.6669, 0.5364], ["Ga", 0.3308, 0.1659, 0.5432], ["Ga", 0.506, 0.5002, 0.5464], ["Ga", 0.6672, 0.8439, 0.5476], ["Ga", 0.4972, 0.006, 0.5393], ["Ga", 0.6646, 0.3312, 0.5328], ["Ga", 0.8346, 0.669, 0.5462], ["Ga", 0.8363, 0.169, 0.5462], ["N", 0.165, 0.6651, 0.5299], ["N", 0.3287, 0.0016, 0.5293], ["N", 0.1659, 0.1691, 0.5311], ["N", 0.3384, 0.501, 0.5314], ["N", 0.4999, 0.8365, 0.5309], ["N", 0.4971, 0.3324, 0.5297], ["N", 0.6677, 0.6734, 0.5335], ["N", 0.8316, 0.0023, 0.5314], ["N", 0.6732, 0.168, 0.5288], ["N", 0.8326, 0.5022, 0.5303], ["N", 0.9986, 0.8321, 0.5314], ["N", 0.0025, 0.3329, 0.5318], ["Ga", 0.1652, 0.6668, 0.492], ["Ga", 0.3316, 0.0003, 0.4922], ["Ga", 0.1657, 0.1667, 0.4933], ["Ga", 0.3337, 0.4976, 0.4928], ["Ga", 0.5026, 0.8345, 0.4923], ["Ga", 0.4964, 0.3332, 0.4918], ["Ga", 0.6672, 0.6683, 0.4948], ["Ga", 0.8327, 0.0001, 0.4937], ["Ga", 0.669, 0.165, 0.4912], ["Ga", 0.8363, 0.5039, 0.492], ["Ga", 0.9993, 0.8333, 0.4935], ["Ga", 0.0001, 0.3321, 0.4938], ["N", 0.0, 0.5, 0.4805], ["N", 0.1667, 0.8333, 0.4805], ["N", 0.0, 0.0, 0.4805], ["N", 0.1667, 0.3333, 0.4805], ["N", 0.3333, 0.6667, 0.4805], ["N", 0.3333, 0.1667, 0.4805], ["N", 0.5, 0.5, 0.4805], ["N", 0.6667, 0.8333, 0.4805], ["N", 0.5, 0.0, 0.4805], ["N", 0.6667, 0.3333, 0.4805], ["N", 0.8333, 0.6667, 0.4805], ["N", 0.8333, 0.1667, 0.4805], ["Ga", 0.0, 0.5, 0.4426], ["Ga", 0.1667, 0.8333, 0.4426], ["Ga", 0.0, 0.0, 0.4426], ["Ga", 0.1667, 0.3333, 0.4426], ["Ga", 0.3333, 0.6667, 0.4426], ["Ga", 0.3333, 0.1667, 0.4426], ["Ga", 0.5, 0.5, 0.4426], ["Ga", 0.6667, 0.8333, 0.4426], ["Ga", 0.5, 0.0, 0.4426], ["Ga", 0.6667, 0.3333, 0.4426], ["Ga", 0.8333, 0.6667, 0.4426], ["Ga", 0.8333, 0.1667, 0.4426], ["N", 0.1667, 0.6667, 0.4302], ["N", 0.3333, 1.0, 0.4302], ["N", 0.1667, 0.1667, 0.4302], ["N", 0.3333, 0.5, 0.4302], ["N", 0.5, 0.8333, 0.4302], ["N", 0.5, 0.3333, 0.4302], ["N", 0.6667, 0.6667, 0.4302], ["N", 0.8333, 1.0, 0.4302], ["N", 0.6667, 0.1667, 0.4302], ["N", 0.8333, 0.5, 0.4302], ["N", 0.0, 0.8333, 0.4302], ["N", 1.0, 0.3333, 0.4302], ["Ga", 0.1667, 0.6667, 0.3923], ["Ga", 0.3333, 1.0, 0.3923], ["Ga", 0.1667, 0.1667, 0.3923], ["Ga", 0.3333, 0.5, 0.3923], ["Ga", 0.5, 0.8333, 0.3923], ["Ga", 0.5, 0.3333, 0.3923], ["Ga", 0.6667, 0.6667, 0.3923], ["Ga", 0.8333, 1.0, 0.3923], ["Ga", 0.6667, 0.1667, 0.3923], ["Ga", 0.8333, 0.5, 0.3923], ["Ga", 0.0, 0.8333, 0.3923], ["Ga", 1.0, 0.3333, 0.3923], ["N", 0.0, 0.5, 0.3799], ["N", 0.1667, 0.8333, 0.3799], ["N", 0.0, 0.0, 0.3799], ["N", 0.1667, 0.3333, 0.3799], ["N", 0.3333, 0.6667, 0.3799], ["N", 0.3333, 0.1667, 0.3799], ["N", 0.5, 0.5, 0.3799], ["N", 0.6667, 0.8333, 0.3799], ["N", 0.5, 0.0, 0.3799], ["N", 0.6667, 0.3333, 0.3799], ["N", 0.8333, 0.6667, 0.3799], ["N", 0.8333, 0.1667, 0.3799], ["Ga", 0.0, 0.5, 0.3421], ["Ga", 0.1667, 0.8333, 0.3421], ["Ga", 0.0, 0.0, 0.3421], ["Ga", 0.1667, 0.3333, 0.3421], ["Ga", 0.3333, 0.6667, 0.3421], ["Ga", 0.3333, 0.1667, 0.3421], ["Ga", 0.5, 0.5, 0.3421], ["Ga", 0.6667, 0.8333, 0.3421], ["Ga", 0.5, 0.0, 0.3421], ["Ga", 0.6667, 0.3333, 0.3421], ["Ga", 0.8333, 0.6667, 0.3421], ["Ga", 0.8333, 0.1667, 0.3421], ["N", 0.1667, 0.6667, 0.3297], ["N", 0.3333, 1.0, 0.3297], ["N", 0.1667, 0.1667, 0.3297], ["N", 0.3333, 0.5, 0.3297], ["N", 0.5, 0.8333, 0.3297], ["N", 0.5, 0.3333, 0.3297], ["N", 0.6667, 0.6667, 0.3297], ["N", 0.8333, 1.0, 0.3297], ["N", 0.6667, 0.1667, 0.3297], ["N", 0.8333, 0.5, 0.3297], ["N", 0.0, 0.8333, 0.3297], ["N", 1.0, 0.3333, 0.3297], ["H", 0.3333, 1.0, 0.3099], ["H", 0.1667, 0.1667, 0.3099], ["H", 0.3333, 0.5, 0.3099], ["H", 0.5, 0.8333, 0.3099], ["H", 0.6667, 0.6667, 0.3099], ["H", 0.6667, 0.1667, 0.3099], ["H", 0.8333, 0.5, 0.3099], ["H", 0.0, 0.8333, 0.3099], ["H", 1.0, 0.3333, 0.3099], ["Ga", 0.993, 0.4858, 0.9991], ["Ga", 0.1843, 0.828, 0.9998], ["Ga", 0.0064, 0.0004, 0.0085], ["Ga", 0.1579, 0.3268, 0.9956], ["Ga", 0.3311, 0.6847, 0.9982], ["Ga", 0.3323, 0.1619, 0.0002], ["Ga", 0.4981, 0.5037, 0.0052], ["Ga", 0.6753, 0.8499, 0.9988], ["Ga", 0.4812, 0.9775, 0.9982], ["Ga", 0.6636, 0.3279, 0.0011], ["Ga", 0.8383, 0.6661, 0.9955], ["Ga", 0.8162, 0.1329, 0.9965], ["N", 0.1544, 0.6503, 0.0133], ["N", 0.3331, 0.0028, 0.0142], ["N", 0.1717, 0.1712, 0.0128], ["N", 0.3276, 0.5037, 0.0089], ["N", 0.5047, 0.8289, 0.0136], ["N", 0.4966, 0.3337, 0.0121], ["N", 0.6716, 0.6718, 0.0094], ["N", 0.8408, 0.995, 0.0166], ["N", 0.6567, 0.1541, 0.0099], ["N", 0.8315, 0.4985, 0.0117], ["N", 0.0083, 0.8302, 0.0101], ["N", 0.9868, 0.3152, 0.01], ["Ga", 0.1649, 0.6638, 0.0504], ["Ga", 0.3341, 0.0004, 0.0509], ["Ga", 0.1696, 0.1699, 0.051], ["Ga", 0.3301, 0.501, 0.0495], ["Ga", 0.5005, 0.833, 0.0504], ["Ga", 0.4997, 0.332, 0.0508], ["Ga", 0.6699, 0.6704, 0.0496], ["Ga", 0.8325, 0.0003, 0.0526], ["Ga", 0.6653, 0.1635, 0.049], ["Ga", 0.8343, 0.5004, 0.0496], ["Ga", 0.0011, 0.8302, 0.0503], ["Ga", 0.9974, 0.3299, 0.0487], ["N", 0.0, 0.5, 0.0627], ["N", 0.1667, 0.8333, 0.0627], ["N", 0.0, 0.0, 0.0627], ["N", 0.1667, 0.3333, 0.0627], ["N", 0.3333, 0.6667, 0.0627], ["N", 0.3333, 0.1667, 0.0627], ["N", 0.5, 0.5, 0.0627], ["N", 0.6667, 0.8333, 0.0627], ["N", 0.5, 0.0, 0.0627], ["N", 0.6667, 0.3333, 0.0627], ["N", 0.8333, 0.6667, 0.0627], ["N", 0.8333, 0.1667, 0.0627], ["Ga", 0.0, 0.5, 0.1006], ["Ga", 0.1667, 0.8333, 0.1006], ["Ga", 0.0, 0.0, 0.1006], ["Ga", 0.1667, 0.3333, 0.1006], ["Ga", 0.3333, 0.6667, 0.1006], ["Ga", 0.3333, 0.1667, 0.1006], ["Ga", 0.5, 0.5, 0.1006], ["Ga", 0.6667, 0.8333, 0.1006], ["Ga", 0.5, 0.0, 0.1006], ["Ga", 0.6667, 0.3333, 0.1006], ["Ga", 0.8333, 0.6667, 0.1006], ["Ga", 0.8333, 0.1667, 0.1006], ["N", 0.1667, 0.6667, 0.113], ["N", 0.3333, 1.0, 0.113], ["N", 0.1667, 0.1667, 0.113], ["N", 0.3333, 0.5, 0.113], ["N", 0.5, 0.8333, 0.113], ["N", 0.5, 0.3333, 0.113], ["N", 0.6667, 0.6667, 0.113], ["N", 0.8333, 1.0, 0.113], ["N", 0.6667, 0.1667, 0.113], ["N", 0.8333, 0.5, 0.113], ["N", 0.0, 0.8333, 0.113], ["N", 1.0, 0.3333, 0.113], ["Ga", 0.1667, 0.6667, 0.1508], ["Ga", 0.3333, 1.0, 0.1508], ["Ga", 0.1667, 0.1667, 0.1508], ["Ga", 0.3333, 0.5, 0.1508], ["Ga", 0.5, 0.8333, 0.1508], ["Ga", 0.5, 0.3333, 0.1508], ["Ga", 0.6667, 0.6667, 0.1508], ["Ga", 0.8333, 1.0, 0.1508], ["Ga", 0.6667, 0.1667, 0.1508], ["Ga", 0.8333, 0.5, 0.1508], ["Ga", 0.0, 0.8333, 0.1508], ["Ga", 1.0, 0.3333, 0.1508], ["N", 0.0, 0.5, 0.1632], ["N", 0.1667, 0.8333, 0.1632], ["N", 0.0, 0.0, 0.1632], ["N", 0.1667, 0.3333, 0.1632], ["N", 0.3333, 0.6667, 0.1632], ["N", 0.3333, 0.1667, 0.1632], ["N", 0.5, 0.5, 0.1632], ["N", 0.6667, 0.8333, 0.1632], ["N", 0.5, 0.0, 0.1632], ["N", 0.6667, 0.3333, 0.1632], ["N", 0.8333, 0.6667, 0.1632], ["N", 0.8333, 0.1667, 0.1632], ["Ga", 0.0, 0.5, 0.2011], ["Ga", 0.1667, 0.8333, 0.2011], ["Ga", 0.0, 0.0, 0.2011], ["Ga", 0.1667, 0.3333, 0.2011], ["Ga", 0.3333, 0.6667, 0.2011], ["Ga", 0.3333, 0.1667, 0.2011], ["Ga", 0.5, 0.5, 0.2011], ["Ga", 0.6667, 0.8333, 0.2011], ["Ga", 0.5, 0.0, 0.2011], ["Ga", 0.6667, 0.3333, 0.2011], ["Ga", 0.8333, 0.6667, 0.2011], ["Ga", 0.8333, 0.1667, 0.2011], ["N", 0.1667, 0.6667, 0.2135], ["N", 0.3333, 1.0, 0.2135], ["N", 0.1667, 0.1667, 0.2135], ["N", 0.3333, 0.5, 0.2135], ["N", 0.5, 0.8333, 0.2135], ["N", 0.5, 0.3333, 0.2135], ["N", 0.6667, 0.6667, 0.2135], ["N", 0.8333, 1.0, 0.2135], ["N", 0.6667, 0.1667, 0.2135], ["N", 0.8333, 0.5, 0.2135], ["N", 0.0, 0.8333, 0.2135], ["N", 1.0, 0.3333, 0.2135], ["H", 0.3333, 1.0, 0.2333], ["H", 0.1667, 0.1667, 0.2333], ["H", 0.3333, 0.5, 0.2333], ["H", 0.5, 0.8333, 0.2333], ["H", 0.6667, 0.6667, 0.2333], ["H", 0.6667, 0.1667, 0.2333], ["H", 0.8333, 0.5, 0.2333], ["H", 0.0, 0.8333, 0.2333], ["H", 1.0, 0.3333, 0.2333], ["Ca", 0.0341, 0.6763, 0.6032], ["O", 0.1347, 0.0338, 0.8595], ["Ca", 0.5301, 0.2719, 0.9317], ["Ti", 0.4718, 0.4791, 0.6541], ["Ti", 0.6327, 0.0361, 0.5931], ["N", 0.2184, 0.6509, 0.706], ["O", 0.4844, 0.8529, 0.8809], ["O", 0.8287, 0.1618, 0.9117], ["O", 0.4328, 0.1117, 0.7927], ["N", 0.8293, 0.9584, 0.8471], ["Ti", 0.4318, 0.9849, 0.8877], ["O", 0.3203, 0.1727, 0.5788], ["Ca", 0.9128, 0.5339, 0.8374], ["O", 0.0798, 0.0452, 0.9263], ["Ti", 0.0013, 0.0236, 0.8327], ["Ca", 0.7374, 0.2535, 0.8845], ["Ca", 0.4608, 0.8028, 0.6367], ["Ca", 0.8385, 0.2491, 0.74], ["O", 0.3197, 0.9617, 0.6838], ["Ca", 0.0184, 0.339, 0.9289], ["N", 0.3596, 0.3198, 0.6332], ["O", 0.0858, 0.1255, 0.6878], ["O", 0.2355, 0.7471, 0.634], ["O", 0.9168, 0.2492, 0.7781], ["Ti", 0.0461, 0.4705, 0.7018], ["Ca", 0.6473, 0.9772, 0.9289], ["O", 0.502, 0.7775, 0.6801], ["Ca", 0.2743, 0.9302, 0.9391], ["O", 0.7862, 0.0163, 0.6703], ["Ti", 0.3093, 0.7351, 0.7408], ["Ti", 0.449, 0.502, 0.7554], ["N", 0.5847, 0.6111, 0.7782], ["Ca", 0.3869, 0.1326, 0.7525], ["Ca", 0.8679, 0.531, 0.6631], ["O", 0.9763, 0.4707, 0.9622], ["O", 0.336, 0.4566, 0.6822], ["Ca", 0.2691, 0.2555, 0.8794], ["N", 0.4927, 0.0568, 0.9195], ["Ti", 0.0473, 0.3356, 0.8484], ["N", 0.8678, 0.3091, 0.8472], ["Ca", 0.0687, 0.4772, 0.7875], ["O", 0.8317, 0.6418, 0.5814], ["O", 0.8572, 0.427, 0.6265], ["N", 0.5116, 0.4648, 0.5817], ["Ca", 0.3317, 0.0023, 0.6006], ["N", 0.1448, 0.2929, 0.9601], ["O", 0.4024, 0.3406, 0.843], ["Ca", 0.0107, 0.3531, 0.6033], ["O", 0.6357, 0.9246, 0.7937], ["O", 0.6171, 0.5637, 0.8807], ["N", 0.1596, 0.5063, 0.8313], ["Ca", 0.3726, 0.1207, 0.8321], ["O", 0.9254, 0.5679, 0.7938], ["Ca", 0.7431, 0.4107, 0.5919], ["O", 0.2235, 0.9942, 0.6382], ["O", 0.6286, 0.2116, 0.6832], ["Ca", 0.7754, 0.2008, 0.652], ["O", 0.9815, 0.4945, 0.5777], ["Ca", 0.5526, 0.9917, 0.6997], ["Ca", 0.6668, 0.6814, 0.6011], ["Ca", 0.2286, 0.2829, 0.7209], ["O", 0.5088, 0.1381, 0.8662], ["O", 0.6667, 0.3578, 0.966], ["Ti", 0.88, 0.0305, 0.6998], ["O", 0.5257, 0.6414, 0.6359], ["Ca", 0.3099, 0.4311, 0.8134], ["Ti", 0.3459, 0.3328, 0.5961], ["O", 0.2226, 0.71, 0.7727], ["Ca", 0.0975, 0.9312, 0.7081], ["N", 0.6355, 0.505, 0.6675], ["O", 0.7724, 0.8513, 0.9104], ["N", 0.7367, 0.9806, 0.9699], ["N", 0.2274, 0.8507, 0.8355], ["Ca", 0.8148, 0.662, 0.9023], ["O", 0.3509, 0.2968, 0.9193], ["Ca", 0.7058, 0.7829, 0.8109], ["Ti", 0.8733, 0.0132, 0.6015], ["Ca", 0.9349, 0.061, 0.891], ["O", 0.013, 0.4031, 0.6687], ["O", 0.9744, 0.9254, 0.8014], ["O", 0.8329, 0.8675, 0.625], ["Ti", 0.2043, 0.849, 0.6581], ["O", 0.8671, 0.8596, 0.7004], ["Ti", 0.1325, 0.8597, 0.8639], ["Ca", 0.0212, 0.9865, 0.649], ["O", 0.1993, 0.3575, 0.581], ["Ca", 0.6436, 0.7922, 0.874], ["O", 0.3213, 0.1361, 0.964], ["O", 0.1867, 0.8272, 0.5774], ["Ca", 0.7957, 0.1301, 0.8143], ["N", 0.6592, 0.8775, 0.5845], ["O", 0.0203, 0.7741, 0.6659], ["O", 0.1677, 0.0795, 0.7417], ["Ca", 0.4498, 0.1617, 0.6563], ["O", 0.5084, 0.6392, 0.8387], ["N", 0.5669, 0.046, 0.626], ["Ca", 0.6334, 0.849, 0.7523], ["O", 0.0544, 0.3402, 0.7215], ["N", 0.4958, 0.3734, 0.74], ["Ca", 0.3268, 0.707, 0.8488], ["Ca", 0.1434, 0.2997, 0.6585], ["O", 0.9847, 0.0005, 0.5786], ["O", 0.2663, 0.3841, 0.7706], ["Ca", 0.6449, 0.3983, 0.7059], ["Ca", 0.0847, 0.7917, 0.7951], ["O", 0.2356, 0.8859, 0.8942], ["Ti", 0.218, 0.1976, 0.9434], ["N", 0.4352, 0.9186, 0.7419], ["N", 0.3273, 0.8305, 0.9748], ["N", 0.425, 0.6436, 0.7335], ["Ca", 0.4314, 0.9135, 0.7897], ["O", 0.9857, 0.1564, 0.6261], ["O", 0.5102, 0.0598, 0.5729], ["N", 0.8219, 0.1665, 0.5835], ["O", 0.8838, 0.4653, 0.7105], ["N", 0.0699, 0.2101, 0.8232], ["Ca", 0.0627, 0.1545, 0.776], ["Ca", 0.8781, 0.9, 0.948], ["Ti", 0.3744, 0.6274, 0.6985], ["Ti", 0.5619, 0.5105, 0.8483], ["O", 0.7807, 0.4451, 0.917], ["O", 0.7026, 0.5328, 0.8281], ["N", 0.7678, 0.0365, 0.725], ["Ca", 0.6939, 0.4831, 0.7852], ["Ca", 0.708, 0.7693, 0.6668], ["O", 0.0984, 0.3055, 0.883], ["Ti", 0.8302, 0.4951, 0.9508], ["O", 0.9629, 0.7055, 0.8683], ["N", 0.8573, 0.673, 0.9581]]}, "structure_after_r2scan": {"lattice_angstrom": [[9.567, 5.524, 0.0], [-9.567, 5.524, 0.0], [0.0, 0.0, 51.655]], "sites_fractional": [["Ga", 0.0016, 0.5008, 0.5434], ["Ga", 0.1671, 0.8356, 0.5437], ["Ga", 0.9997, 0.0021, 0.5434], ["Ga", 0.1704, 0.3362, 0.5453], ["Ga", 0.3338, 0.6682, 0.537], ["Ga", 0.3319, 0.1677, 0.5439], ["Ga", 0.5054, 0.5026, 0.5464], ["Ga", 0.67, 0.846, 0.5481], ["Ga", 0.4966, 0.0053, 0.5396], ["Ga", 0.6643, 0.3325, 0.5336], ["Ga", 0.8342, 0.6687, 0.5467], ["Ga", 0.8364, 0.1704, 0.5466], ["N", 0.1663, 0.6674, 0.53], ["N", 0.3291, 0.0031, 0.5295], ["N", 0.1671, 0.1699, 0.5312], ["N", 0.3376, 0.5021, 0.5313], ["N", 0.5014, 0.8372, 0.531], ["N", 0.4974, 0.3341, 0.5299], ["N", 0.6688, 0.6746, 0.5334], ["N", 0.8331, 0.0044, 0.5314], ["N", 0.6718, 0.1686, 0.5292], ["N", 0.8335, 0.5026, 0.5306], ["N", 0.9982, 0.833, 0.5316], ["N", 0.0032, 0.3341, 0.5317], ["Ga", 0.1654, 0.6671, 0.4923], ["Ga", 0.3314, 0.0005, 0.4925], ["Ga", 0.1659, 0.1668, 0.4936], ["Ga", 0.3336, 0.4979, 0.4931], ["Ga", 0.5027, 0.8344, 0.4926], ["Ga", 0.4964, 0.3333, 0.4922], ["Ga", 0.6676, 0.6688, 0.495], ["Ga", 0.8329, 0.0003, 0.494], ["Ga", 0.669, 0.1653, 0.4917], ["Ga", 0.8362, 0.5039, 0.4924], ["Ga", 0.999, 0.8333, 0.4938], ["Ga", 0.0002, 0.3322, 0.494], ["N", 0.0, 0.5, 0.4805], ["N", 0.1667, 0.8333, 0.4805], ["N", 0.0, 0.0, 0.4805], ["N", 0.1667, 0.3333, 0.4805], ["N", 0.3333, 0.6667, 0.4805], ["N", 0.3333, 0.1667, 0.4805], ["N", 0.5, 0.5, 0.4805], ["N", 0.6667, 0.8333, 0.4805], ["N", 0.5, 0.0, 0.4805], ["N", 0.6667, 0.3333, 0.4805], ["N", 0.8333, 0.6667, 0.4805], ["N", 0.8333, 0.1667, 0.4805], ["Ga", 0.0, 0.5, 0.4426], ["Ga", 0.1667, 0.8333, 0.4426], ["Ga", 0.0, 0.0, 0.4426], ["Ga", 0.1667, 0.3333, 0.4426], ["Ga", 0.3333, 0.6667, 0.4426], ["Ga", 0.3333, 0.1667, 0.4426], ["Ga", 0.5, 0.5, 0.4426], ["Ga", 0.6667, 0.8333, 0.4426], ["Ga", 0.5, 0.0, 0.4426], ["Ga", 0.6667, 0.3333, 0.4426], ["Ga", 0.8333, 0.6667, 0.4426], ["Ga", 0.8333, 0.1667, 0.4426], ["N", 0.1667, 0.6667, 0.4302], ["N", 0.3333, 1.0, 0.4302], ["N", 0.1667, 0.1667, 0.4302], ["N", 0.3333, 0.5, 0.4302], ["N", 0.5, 0.8333, 0.4302], ["N", 0.5, 0.3333, 0.4302], ["N", 0.6667, 0.6667, 0.4302], ["N", 0.8333, 1.0, 0.4302], ["N", 0.6667, 0.1667, 0.4302], ["N", 0.8333, 0.5, 0.4302], ["N", 0.0, 0.8333, 0.4302], ["N", 1.0, 0.3333, 0.4302], ["Ga", 0.1667, 0.6667, 0.3923], ["Ga", 0.3333, 1.0, 0.3923], ["Ga", 0.1667, 0.1667, 0.3923], ["Ga", 0.3333, 0.5, 0.3923], ["Ga", 0.5, 0.8333, 0.3923], ["Ga", 0.5, 0.3333, 0.3923], ["Ga", 0.6667, 0.6667, 0.3923], ["Ga", 0.8333, 1.0, 0.3923], ["Ga", 0.6667, 0.1667, 0.3923], ["Ga", 0.8333, 0.5, 0.3923], ["Ga", 0.0, 0.8333, 0.3923], ["Ga", 1.0, 0.3333, 0.3923], ["N", 0.0, 0.5, 0.3799], ["N", 0.1667, 0.8333, 0.3799], ["N", 0.0, 0.0, 0.3799], ["N", 0.1667, 0.3333, 0.3799], ["N", 0.3333, 0.6667, 0.3799], ["N", 0.3333, 0.1667, 0.3799], ["N", 0.5, 0.5, 0.3799], ["N", 0.6667, 0.8333, 0.3799], ["N", 0.5, 0.0, 0.3799], ["N", 0.6667, 0.3333, 0.3799], ["N", 0.8333, 0.6667, 0.3799], ["N", 0.8333, 0.1667, 0.3799], ["Ga", 0.0, 0.5, 0.3421], ["Ga", 0.1667, 0.8333, 0.3421], ["Ga", 0.0, 0.0, 0.3421], ["Ga", 0.1667, 0.3333, 0.3421], ["Ga", 0.3333, 0.6667, 0.3421], ["Ga", 0.3333, 0.1667, 0.3421], ["Ga", 0.5, 0.5, 0.3421], ["Ga", 0.6667, 0.8333, 0.3421], ["Ga", 0.5, 0.0, 0.3421], ["Ga", 0.6667, 0.3333, 0.3421], ["Ga", 0.8333, 0.6667, 0.3421], ["Ga", 0.8333, 0.1667, 0.3421], ["N", 0.1667, 0.6667, 0.3297], ["N", 0.3333, 1.0, 0.3297], ["N", 0.1667, 0.1667, 0.3297], ["N", 0.3333, 0.5, 0.3297], ["N", 0.5, 0.8333, 0.3297], ["N", 0.5, 0.3333, 0.3297], ["N", 0.6667, 0.6667, 0.3297], ["N", 0.8333, 1.0, 0.3297], ["N", 0.6667, 0.1667, 0.3297], ["N", 0.8333, 0.5, 0.3297], ["N", 0.0, 0.8333, 0.3297], ["N", 1.0, 0.3333, 0.3297], ["H", 0.3333, 1.0, 0.3099], ["H", 0.1667, 0.1667, 0.3099], ["H", 0.3333, 0.5, 0.3099], ["H", 0.5, 0.8333, 0.3099], ["H", 0.6667, 0.6667, 0.3099], ["H", 0.6667, 0.1667, 0.3099], ["H", 0.8333, 0.5, 0.3099], ["H", 0.0, 0.8333, 0.3099], ["H", 1.0, 0.3333, 0.3099], ["Ga", 0.994, 0.4872, 0.999], ["Ga", 0.1847, 0.829, 0.9998], ["Ga", 0.0068, 0.0017, 0.0084], ["Ga", 0.158, 0.3272, 0.9955], ["Ga", 0.3309, 0.6857, 0.9981], ["Ga", 0.3334, 0.1637, 0.0005], ["Ga", 0.4989, 0.5044, 0.005], ["Ga", 0.6751, 0.8509, 0.9989], ["Ga", 0.4814, 0.9783, 0.9978], ["Ga", 0.6641, 0.329, 0.0006], ["Ga", 0.8384, 0.6667, 0.9959], ["Ga", 0.8164, 0.1338, 0.9963], ["N", 0.1549, 0.6514, 0.0135], ["N", 0.3339, 0.0039, 0.0143], ["N", 0.1724, 0.1722, 0.0129], ["N", 0.3282, 0.5044, 0.0091], ["N", 0.5043, 0.8298, 0.0137], ["N", 0.4981, 0.3351, 0.0123], ["N", 0.6715, 0.6725, 0.0098], ["N", 0.8414, 0.9963, 0.0166], ["N", 0.6572, 0.1555, 0.0098], ["N", 0.8318, 0.4986, 0.0118], ["N", 0.009, 0.8317, 0.0104], ["N", 0.9874, 0.3165, 0.0101], ["Ga", 0.1648, 0.6639, 0.0504], ["Ga", 0.3342, 0.0005, 0.0508], ["Ga", 0.1696, 0.1701, 0.0508], ["Ga", 0.33, 0.5012, 0.0491], ["Ga", 0.5004, 0.8331, 0.0504], ["Ga", 0.5001, 0.3323, 0.0506], ["Ga", 0.6698, 0.6704, 0.0494], ["Ga", 0.8326, 0.0006, 0.0525], ["Ga", 0.665, 0.1635, 0.0486], ["Ga", 0.8343, 0.5003, 0.0495], ["Ga", 0.0014, 0.8304, 0.05], ["Ga", 0.9972, 0.3298, 0.0484], ["N", 0.0, 0.5, 0.0627], ["N", 0.1667, 0.8333, 0.0627], ["N", 0.0, 0.0, 0.0627], ["N", 0.1667, 0.3333, 0.0627], ["N", 0.3333, 0.6667, 0.0627], ["N", 0.3333, 0.1667, 0.0627], ["N", 0.5, 0.5, 0.0627], ["N", 0.6667, 0.8333, 0.0627], ["N", 0.5, 0.0, 0.0627], ["N", 0.6667, 0.3333, 0.0627], ["N", 0.8333, 0.6667, 0.0627], ["N", 0.8333, 0.1667, 0.0627], ["Ga", 0.0, 0.5, 0.1006], ["Ga", 0.1667, 0.8333, 0.1006], ["Ga", 0.0, 0.0, 0.1006], ["Ga", 0.1667, 0.3333, 0.1006], ["Ga", 0.3333, 0.6667, 0.1006], ["Ga", 0.3333, 0.1667, 0.1006], ["Ga", 0.5, 0.5, 0.1006], ["Ga", 0.6667, 0.8333, 0.1006], ["Ga", 0.5, 0.0, 0.1006], ["Ga", 0.6667, 0.3333, 0.1006], ["Ga", 0.8333, 0.6667, 0.1006], ["Ga", 0.8333, 0.1667, 0.1006], ["N", 0.1667, 0.6667, 0.113], ["N", 0.3333, 1.0, 0.113], ["N", 0.1667, 0.1667, 0.113], ["N", 0.3333, 0.5, 0.113], ["N", 0.5, 0.8333, 0.113], ["N", 0.5, 0.3333, 0.113], ["N", 0.6667, 0.6667, 0.113], ["N", 0.8333, 1.0, 0.113], ["N", 0.6667, 0.1667, 0.113], ["N", 0.8333, 0.5, 0.113], ["N", 0.0, 0.8333, 0.113], ["N", 1.0, 0.3333, 0.113], ["Ga", 0.1667, 0.6667, 0.1508], ["Ga", 0.3333, 1.0, 0.1508], ["Ga", 0.1667, 0.1667, 0.1508], ["Ga", 0.3333, 0.5, 0.1508], ["Ga", 0.5, 0.8333, 0.1508], ["Ga", 0.5, 0.3333, 0.1508], ["Ga", 0.6667, 0.6667, 0.1508], ["Ga", 0.8333, 1.0, 0.1508], ["Ga", 0.6667, 0.1667, 0.1508], ["Ga", 0.8333, 0.5, 0.1508], ["Ga", 0.0, 0.8333, 0.1508], ["Ga", 1.0, 0.3333, 0.1508], ["N", 0.0, 0.5, 0.1632], ["N", 0.1667, 0.8333, 0.1632], ["N", 0.0, 0.0, 0.1632], ["N", 0.1667, 0.3333, 0.1632], ["N", 0.3333, 0.6667, 0.1632], ["N", 0.3333, 0.1667, 0.1632], ["N", 0.5, 0.5, 0.1632], ["N", 0.6667, 0.8333, 0.1632], ["N", 0.5, 0.0, 0.1632], ["N", 0.6667, 0.3333, 0.1632], ["N", 0.8333, 0.6667, 0.1632], ["N", 0.8333, 0.1667, 0.1632], ["Ga", 0.0, 0.5, 0.2011], ["Ga", 0.1667, 0.8333, 0.2011], ["Ga", 0.0, 0.0, 0.2011], ["Ga", 0.1667, 0.3333, 0.2011], ["Ga", 0.3333, 0.6667, 0.2011], ["Ga", 0.3333, 0.1667, 0.2011], ["Ga", 0.5, 0.5, 0.2011], ["Ga", 0.6667, 0.8333, 0.2011], ["Ga", 0.5, 0.0, 0.2011], ["Ga", 0.6667, 0.3333, 0.2011], ["Ga", 0.8333, 0.6667, 0.2011], ["Ga", 0.8333, 0.1667, 0.2011], ["N", 0.1667, 0.6667, 0.2135], ["N", 0.3333, 1.0, 0.2135], ["N", 0.1667, 0.1667, 0.2135], ["N", 0.3333, 0.5, 0.2135], ["N", 0.5, 0.8333, 0.2135], ["N", 0.5, 0.3333, 0.2135], ["N", 0.6667, 0.6667, 0.2135], ["N", 0.8333, 1.0, 0.2135], ["N", 0.6667, 0.1667, 0.2135], ["N", 0.8333, 0.5, 0.2135], ["N", 0.0, 0.8333, 0.2135], ["N", 1.0, 0.3333, 0.2135], ["H", 0.3333, 1.0, 0.2333], ["H", 0.1667, 0.1667, 0.2333], ["H", 0.3333, 0.5, 0.2333], ["H", 0.5, 0.8333, 0.2333], ["H", 0.6667, 0.6667, 0.2333], ["H", 0.6667, 0.1667, 0.2333], ["H", 0.8333, 0.5, 0.2333], ["H", 0.0, 0.8333, 0.2333], ["H", 1.0, 0.3333, 0.2333], ["Ca", 0.0333, 0.678, 0.6042], ["O", 0.1374, 0.0471, 0.8626], ["Ca", 0.5366, 0.281, 0.9297], ["Ti", 0.475, 0.4889, 0.6548], ["Ti", 0.6345, 0.0373, 0.5936], ["N", 0.2207, 0.6562, 0.7079], ["O", 0.4966, 0.869, 0.8822], ["O", 0.8362, 0.1687, 0.9125], ["O", 0.4517, 0.1304, 0.7939], ["N", 0.8375, 0.9689, 0.8482], ["Ti", 0.4391, 0.9964, 0.8891], ["O", 0.3271, 0.1767, 0.5794], ["Ca", 0.925, 0.551, 0.8384], ["O", 0.0855, 0.0376, 0.9291], ["Ti", 0.0113, 0.0382, 0.8344], ["Ca", 0.747, 0.2622, 0.8846], ["Ca", 0.4642, 0.8128, 0.6392], ["Ca", 0.8461, 0.2598, 0.742], ["O", 0.3239, 0.9708, 0.6838], ["Ca", 0.027, 0.3482, 0.9279], ["N", 0.3631, 0.3303, 0.6334], ["O", 0.0942, 0.1343, 0.6891], ["O", 0.2416, 0.7625, 0.6339], ["O", 0.9296, 0.2643, 0.7798], ["Ti", 0.0485, 0.4765, 0.7031], ["Ca", 0.6528, 0.9825, 0.9284], ["O", 0.5072, 0.7903, 0.6819], ["Ca", 0.2757, 0.9371, 0.9395], ["O", 0.7984, 0.0242, 0.6709], ["Ti", 0.3141, 0.7457, 0.7423], ["Ti", 0.4577, 0.5138, 0.7565], ["N", 0.6007, 0.6264, 0.7779], ["Ca", 0.3952, 0.148, 0.7541], ["Ca", 0.8721, 0.5383, 0.6643], ["O", 0.9792, 0.4753, 0.9625], ["O", 0.3398, 0.4681, 0.6828], ["Ca", 0.2784, 0.2754, 0.8788], ["N", 0.4967, 0.0621, 0.9215], ["Ti", 0.056, 0.352, 0.8502], ["N", 0.8769, 0.3238, 0.8482], ["Ca", 0.0794, 0.4926, 0.7892], ["O", 0.8301, 0.6389, 0.5816], ["O", 0.8689, 0.4408, 0.6269], ["N", 0.5074, 0.4737, 0.5818], ["Ca", 0.3297, 0.0014, 0.6015], ["N", 0.1462, 0.2946, 0.9602], ["O", 0.4139, 0.354, 0.8432], ["Ca", 0.0155, 0.3558, 0.6039], ["O", 0.6499, 0.9396, 0.7939], ["O", 0.6201, 0.5717, 0.8816], ["N", 0.1698, 0.5221, 0.8336], ["Ca", 0.3892, 0.1363, 0.8332], ["O", 0.9393, 0.5876, 0.7949], ["Ca", 0.7535, 0.4066, 0.5925], ["O", 0.2245, 0.0055, 0.6386], ["O", 0.6313, 0.2205, 0.6832], ["Ca", 0.781, 0.206, 0.6535], ["O", 0.9886, 0.4988, 0.5779], ["Ca", 0.5556, 0.0026, 0.7017], ["Ca", 0.6686, 0.6825, 0.6027], ["Ca", 0.2371, 0.2937, 0.7221], ["O", 0.5169, 0.154, 0.8688], ["O", 0.6674, 0.3587, 0.9655], ["Ti", 0.8867, 0.0419, 0.7013], ["O", 0.5299, 0.6531, 0.6373], ["Ca", 0.3173, 0.4451, 0.8149], ["Ti", 0.3462, 0.3365, 0.5964], ["O", 0.2345, 0.7228, 0.7749], ["Ca", 0.1034, 0.9423, 0.7099], ["N", 0.6389, 0.5137, 0.6679], ["O", 0.7788, 0.8588, 0.9107], ["N", 0.7359, 0.9812, 0.9702], ["N", 0.2388, 0.8717, 0.8373], ["Ca", 0.8196, 0.6698, 0.902], ["O", 0.3504, 0.2972, 0.9192], ["Ca", 0.7168, 0.7957, 0.8112], ["Ti", 0.8758, 0.0145, 0.6019], ["Ca", 0.9454, 0.0687, 0.8916], ["O", 0.014, 0.4078, 0.67], ["O", 0.9912, 0.9457, 0.8029], ["O", 0.838, 0.872, 0.6254], ["Ti", 0.206, 0.8607, 0.6583], ["O", 0.8723, 0.87, 0.7026], ["Ti", 0.1406, 0.8756, 0.8655], ["Ca", 0.0211, 0.9942, 0.6506], ["O", 0.1967, 0.3556, 0.5809], ["Ca", 0.6507, 0.8039, 0.874], ["O", 0.3259, 0.1433, 0.9646], ["O", 0.1827, 0.8294, 0.5778], ["Ca", 0.8079, 0.1438, 0.8153], ["N", 0.6673, 0.8808, 0.5848], ["O", 0.0221, 0.7827, 0.6667], ["O", 0.1735, 0.09, 0.7436], ["Ca", 0.4526, 0.1723, 0.6567], ["O", 0.5184, 0.6534, 0.8394], ["N", 0.5745, 0.0541, 0.6261], ["Ca", 0.6453, 0.8579, 0.7526], ["O", 0.0593, 0.347, 0.7225], ["N", 0.4936, 0.382, 0.7396], ["Ca", 0.3371, 0.7258, 0.8491], ["Ca", 0.1456, 0.3076, 0.6599], ["O", 0.9884, 0.0062, 0.5787], ["O", 0.2764, 0.3978, 0.7726], ["Ca", 0.6481, 0.4065, 0.7067], ["Ca", 0.0981, 0.8112, 0.7957], ["O", 0.2434, 0.8938, 0.8955], ["Ti", 0.2211, 0.1991, 0.9437], ["N", 0.4369, 0.9302, 0.7428], ["N", 0.3269, 0.8317, 0.9748], ["N", 0.4319, 0.656, 0.7347], ["Ca", 0.4474, 0.9312, 0.7896], ["O", 0.9855, 0.1608, 0.6263], ["O", 0.5031, 0.046, 0.5736], ["N", 0.8218, 0.1751, 0.5835], ["O", 0.8864, 0.4708, 0.7123], ["N", 0.0807, 0.2267, 0.8258], ["Ca", 0.0762, 0.1705, 0.7776], ["Ca", 0.8785, 0.8998, 0.9481], ["Ti", 0.3787, 0.6374, 0.6998], ["Ti", 0.5719, 0.5244, 0.8487], ["O", 0.7883, 0.4539, 0.917], ["O", 0.7157, 0.5521, 0.8287], ["N", 0.7723, 0.049, 0.7257], ["Ca", 0.7098, 0.4999, 0.7861], ["Ca", 0.7119, 0.7778, 0.669], ["O", 0.1049, 0.318, 0.8854], ["Ti", 0.832, 0.4981, 0.9509], ["O", 0.972, 0.7189, 0.8695], ["N", 0.8548, 0.6733, 0.9589]]}, "definitions": "The barrier for holes is the channel's valence edge less the insulator's, and that for electrons is the insulator's conduction edge less the channel's. By our own rule, the glass's valence edge passes over one filled level for every 20 anions, which in oxides usually puts it 0.2 to 0.7 eV under the highest, and with nitrogen can put it further. Its conduction edge passes over up to as many empty levels that are spread over fewer than ten atoms.", "run_times": ["r²SCAN and HSE06 on the channel's crystal (4 atoms): 11 s on 16 vCPUs (Intel Xeon).", "melt, quench and vibrations of the glass with PET-MAD, 6 runs (113 atoms): 1,078 to 2,360 s each on 4 vCPUs (AMD EPYC, Intel Xeon).", "r²SCAN relaxation of the glass in the DFT code, 6 runs (113 atoms): 235 to 1,041 s each on 16 vCPUs (Intel Xeon).", "levels of the glass in the DFT code, once with HSE06 and twice with dielectric-dependent PBE0, 6 runs (113 atoms): 518 to 811 s each on 16 vCPUs (Intel Xeon).", "melt and quench of the insulator on the channel with PET-MAD, 10 runs (297 atoms): 573 to 1,589 s each on 16 vCPUs (AMD EPYC, Intel Xeon).", "r²SCAN relaxation of the stack in the DFT code, 10 runs (387 atoms): 512 to 1,452 s each on 16 vCPUs (Intel Xeon)."]}